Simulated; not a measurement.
{"material": "amorphous ZrSiO₄", "defect": "interstitial Li", "method": "These results are calculated by density functional theory, in the hybrid HSE06 unless a key names another functional. The film is modelled by 6 periodic cells, with no surface, which were chosen from 8 for a low energy, a wide gap and few dangling bonds. First the learned potential PET-MAD-S 1.6 quenched them from the melt at about 70 K/ps, with springs to keep hot anions from pairing. r²SCAN then aged each by keeping whichever of over 100 local disturbances lowered it, and r²SCAN+rVV10 relaxed it to zero stress. Plain r²SCAN then relaxed its atoms once more. Each site is a random hollow of a cell. The film only relaxes about the defect, and isn't melted or annealed with it, so an impurity that was there during growth may be bonded otherwise. The search can move the defect by a bond or more, and to another place at each charge. Our plane-wave PAW DFT code relaxed each charge at fixed volume and spin, first in r²SCAN (500 eV) from distorted starts and from the neighbouring charges' structures, and then in HSE06 (450 eV) from the best of those, at Γ. Spin–orbit coupling and zero-point motion are left out. Charged cells have Kumagai and Oba's correction, and vertical levels that of Gake et al., both in our own code, with the film's dielectric constants from perturbation theory in r²SCAN, at Γ in one to three of its cells.", "known_error": "In our tests, mostly on vacancies, H and main-group guests in oxides and nitrides, a site's thermodynamic level in HSE06 moved by 0.05 eV in VASP at the same structures (root mean square), by 0.2 in a cell four times as large, and by 0.2 with 60% more starts, which moved a mean of six sites by 0.1. Most hardly moved, and a few by 1 eV or more. Those starts moved HSE06's vertical levels by 0.4 eV, and formation energies in both HSE06 and r²SCAN by 0.2, apart from two sites in Si₃N₄. Where we compared them, HSE06's gaps of such cells lay from about 1.5 eV under measured ones (SiO₂ and AlN) to about 1 over (Nb₂O₅), so whether a level near an edge is in a real film's gap isn't settled.", "check_against_measurements": "In HSE06, eleven vertical levels in amorphous oxides were 0.9 eV from measured absorption, photoemission and detrapping energies (root mean square), which misses our bar of 0.6, though an absorption also has the attraction that these leave out. The error in a change was 1.2 eV, against 2.1 for predicting none. HSE06's thermodynamic levels in two silicate glasses failed against redox potentials in melts: under 80% of pairs were in order, and changes were worse than predicting none. A melt compensates each charge and these cells don't, and the errors follow the defect's charge, by about 1 eV for each unit.", "definitions": "A level is the Fermi level at which two relaxed charges are equal in energy, whatever barrier lies between them. A vertical level keeps the atoms of its first charge, and has no attraction between electron and hole. Each method's edges are its own highest filled and lowest empty levels of the same cell with nothing added. They can be tail states, and they and the film's own traps can lie on the miscoordinated atoms that a fast quench leaves. U is the level at which a charge gains an electron less that at which it loses one. It is given only at sites where every carrier is on or beside the defect, and the spin on the Li changes in both steps with no bond between anions made or broken, so its mean needn't be the difference of the mean levels. A carrier counts as spread if under about half of it lies in a sphere of 15 atoms' volume. So small a cell can't hold a shallow, hydrogen-like state. A state with no unpaired electron is spin-restricted. Each method has its own state of each charge, which is the lowest that it found, except that one with a spread carrier has to be 0.7 eV lower to count, and one with a carrier trapped elsewhere 0.5 eV. Charges that weren't tried can be lower, as the film itself can trap further carriers. A bond is any contact within 0.45 Å of the covalent radii's sum that no third atom bridges at over 80°. Formation energies have the Fermi level at the method's own valence edge, and exchange atoms with bcc Li. They leave out what the glass itself gained, where undoing the defect shows a gain. If the Li held all the change, its formal valence would be the charge. An atom's spin or share is that in its Voronoi cell.", "charges_tried": ["+1", "0"], "site": "1 of 6", "place_angstrom": [10.94, 4.69, 7.28], "the_host_cells_atoms_by_number_of_bonds_in_r2scan": {"O": {"2": 33, "3": 36, "4": 3}, "Si": {"4": 18}, "Zr": {"5": 2, "6": 8, "7": 8}}, "structure_before_relaxing_made_from_the_r2scan_host": {"lattice_angstrom": [[11.084, 0.265, -0.068], [0.266, 10.973, -0.042], [-0.077, -0.032, 11.637]], "positions_angstrom": {"O1": [9.82, 7.13, 3.69], "O2": [6.81, 10.39, -0.11], "O3": [0.65, 6.3, 7.88], "O4": [3.04, 5.74, 3.39], "O5": [5.1, 5.88, 1.93], "O6": [3.77, 9.4, 2.96], "O7": [9.84, 10.8, 1.28], "O8": [6.15, 8.23, 4.03], "O9": [10.54, 1.87, 10.4], "O10": [9.14, 4.56, 3.2], "O11": [3.61, 0.54, 6.44], "O12": [2.41, 5.33, 5.92], "O13": [9.44, 2.36, 5.81], "O14": [3.63, 9.75, 8.67], "O15": [0.62, 1.64, 1.38], "O16": [1.26, 1.11, 7.42], "O17": [5.19, 9.36, 6.3], "O18": [3.4, 1.99, 8.78], "O19": [8.19, 1.02, 10.53], "O20": [6.31, 7.93, 1.06], "O21": [9.7, 0.48, 8.25], "O22": [0.41, 2.14, 4.1], "O23": [9.75, 4.09, 0.67], "O24": [5.47, 8.5, 10.26], "O25": [9.22, 1.44, 3.34], "O26": [6.6, 11.03, 8.93], "O27": [5.15, 2.72, 3.49], "O28": [2.81, 7.47, 1.52], "O29": [5.91, 5.91, 10.99], "O30": [4.7, 3.52, 0.77], "O31": [2.58, 11.62, 3.25], "O32": [2.23, 10.15, 1.15], "O33": [3.21, 5.61, 11.14], "O34": [-0.2, 10.83, 5.17], "O35": [10.44, 7.26, 10.0], "O36": [5.66, 1.77, 10.92], "O37": [8.77, 8.61, 8.5], "O38": [7.02, 0.33, 2.56], "O39": [8.23, 7.01, 6.43], "O40": [6.8, 1.05, 5.56], "O41": [7.72, 5.67, 1.35], "O42": [0.64, 8.27, 0.5], "O43": [2.64, 7.86, 10.18], "O44": [11.5, 5.07, 9.98], "O45": [0.98, 8.96, 3.02], "O46": [5.12, 11.03, 4.19], "O47": [3.79, 7.74, 5.06], "O48": [10.28, 8.83, 6.35], "O49": [7.5, 3.05, 1.66], "O50": [4.28, 0.6, 1.42], "O51": [0.59, 4.91, 3.74], "O52": [8.47, 2.7, 8.61], "O53": [1.67, 10.47, 10.31], "O54": [1.19, 5.09, 0.95], "O55": [7.66, 9.38, 6.22], "O56": [7.71, 4.5, 6.45], "O57": [4.53, 4.56, 9.02], "O58": [5.95, 7.52, 7.99], "O59": [5.62, 3.04, 6.74], "O60": [8.12, 8.2, 10.94], "O61": [3.11, 2.89, 6.31], "O62": [2.38, 3.17, 2.58], "O63": [5.27, 5.6, 5.72], "O64": [3.52, 6.6, 7.83], "O65": [8.94, 9.84, 3.62], "O66": [9.41, 5.48, 8.22], "O67": [10.05, 5.34, 5.6], "O68": [1.21, 8.91, 8.28], "O69": [1.12, 7.1, 4.92], "O70": [1.86, 9.39, 5.95], "O71": [2.33, 3.05, 11.3], "O72": [10.15, 9.88, 10.37], "Si73": [9.38, 8.56, 10.0], "Si74": [1.81, 5.68, 4.46], "Si75": [3.42, 10.78, 2.12], "Si76": [9.24, 1.53, 9.41], "Si77": [8.89, 5.51, 6.68], "Si78": [2.78, 1.64, 7.34], "Si79": [8.79, 8.51, 6.91], "Si80": [10.12, 5.56, 3.99], "Si81": [6.32, 6.26, 0.89], "Si82": [6.64, 0.58, 10.47], "Si83": [10.74, 6.03, 8.91], "Si84": [1.71, 8.65, 1.64], "Si85": [10.19, 1.62, 4.61], "Si86": [8.52, 4.29, 1.71], "Si87": [2.29, 9.29, 9.44], "Si88": [1.38, 1.95, 2.82], "Si89": [8.92, 11.12, 2.53], "Si90": [6.65, 8.75, 11.36], "Zr91": [0.4, 3.31, -0.05], "Zr92": [5.95, 7.39, 5.97], "Zr93": [6.93, 10.21, 4.43], "Zr94": [1.34, 6.52, 11.27], "Zr95": [3.6, 9.84, 5.12], "Zr96": [5.77, 2.05, 1.76], "Zr97": [4.45, 6.58, 9.76], "Zr98": [10.69, 8.82, 4.27], "Zr99": [4.88, 1.88, 5.24], "Zr100": [4.35, 7.42, 3.09], "Zr101": [1.96, 7.36, 6.81], "Zr102": [3.2, 4.63, 1.51], "Zr103": [4.08, 3.05, 10.37], "Zr104": [0.37, 10.51, 7.14], "Zr105": [11.0, 0.06, 11.61], "Zr106": [4.13, 4.61, 6.97], "Zr107": [7.69, 2.56, 6.78], "Zr108": [5.52, 9.49, 8.31], "Li109": [10.94, 4.69, 7.28]}}, "gap_in_hse06_ev": 5.65, "gap_in_r2scan_ev": 4.43, "levels": [{"charges": "+1/0", "above_valence_edge_in_hse06_ev": 4.87, "below_conduction_edge_in_hse06_ev": 0.79, "above_valence_edge_in_r2scan_ev": 3.93, "notes_on_hse06": ["Here a carrier lies mainly on the film's atoms beyond the defect's first neighbours at charge 0, in a trap that the film has anyway or that the defect made."]}], "states_in_hse06": [{"charge": "+1", "unpaired_electrons": 0, "lowest_of_the_charges_tried_at_fermi_levels": "below 4.87 eV", "formation_energy_in_r2scan_ev": -4.9, "correction_included_in_hse06_ev": 0.23, "bonds_of_the_added_Li": "O at 1.99, O at 2.04, O at 2.16, O at 2.38 Å", "unpaired_electrons_tried_in_either_method": [0], "starts": {"HSE06": 2, "r²SCAN": 9}, "largest_force_ev_per_angstrom": 0.013, "relaxed_positions_of_atoms_that_moved_over_0.15_angstrom": {"O61": [2.96, 2.93, 6.4], "Li109": [12.31, 3.74, 5.52]}}, {"charge": "0", "unpaired_electrons": 1, "carriers": "some trapped elsewhere in the film", "lowest_of_the_charges_tried_at_fermi_levels": "above 4.87 eV", "formation_energy_in_r2scan_ev": -0.97, "bonds_of_the_added_Li": "O at 1.87, O at 1.90, O at 2.10 Å", "atoms_with_most_spin": [{"atom": "Zr99", "spin": 0.36, "from_the_added_atom_angstrom": 4.8, "bonds": "O at 1.95, O at 2.06, O at 2.09, O at 2.12, O at 2.17 Å"}, {"atom": "Zr106", "spin": 0.35, "from_the_added_atom_angstrom": 3.1, "bonds": "O at 2.02, O at 2.11, O at 2.14, O at 2.17, O at 2.24, O at 2.29 Å"}], "unpaired_electrons_tried_in_either_method": [1], "starts": {"HSE06": 3, "r²SCAN": 23}, "largest_force_ev_per_angstrom": 0.009, "relaxed_positions_of_atoms_that_moved_over_0.15_angstrom": {"O3": [0.73, 6.11, 7.77], "O11": [3.4, 0.97, 6.23], "O14": [3.53, 9.63, 8.63], "O16": [1.29, 0.88, 7.69], "O17": [5.08, 9.54, 6.37], "O18": [3.65, 1.55, 8.9], "O27": [5.25, 2.78, 3.38], "O53": [1.61, 10.33, 10.32], "O61": [2.5, 3.23, 7.32], "O68": [1.13, 8.77, 8.26], "O71": [2.31, 3.0, 11.15], "Si78": [2.71, 1.65, 7.58], "Zr92": [5.81, 7.48, 5.98], "Zr95": [3.58, 10.01, 5.15], "Zr99": [4.98, 1.99, 5.14], "Zr103": [4.1, 2.9, 10.33], "Li109": [12.15, 4.57, 6.69]}}]}